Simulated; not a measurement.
{"formula": "La3Pt4Sn4", "space_group": "Immm", "property": "Mössbauer parameters", "of": {"nucleus": "119Sn"}, "method": {"name": "r²SCAN", "program": "dft", "known_error": "In our tests its isomer shifts missed 27 measured ones by 0.12 mm/s on average, and its splittings were typically a quarter off, and too large for tin(II)."}, "notes": ["The parameters are for atoms at rest. Velocities are for the γ ray of 23.87 keV. The splitting has the sign of eQVzz, for the excited level's tabulated quadrupole moment Q of −132 mb (Stone, IAEA, INDC(NDS)-0833, 2021). A site's number counts its element's sites in the structure's order.", "The isomer shift is against CaSnO₃ or SnO₂, from the density at the nucleus by a straight line that is fitted to the measured shifts of 27 sites. How well it ranks similar crystals hasn't been tested.", "Spin–orbit coupling is left out, which can move the gradients at and beside Pt and Sn. In our tests it moved some heavy elements' by next to nothing, and Bi's in Bi₂Se₃ by over half."], "caution": "The crystal's structure or ground state is in some doubt; see the notes after the results.", "structure": {"cell": {"a": 4.386, "b": 4.705, "c": 26.305}, "sites": [["La", "2a", 0, 0, 0], ["La", "4j", 0.5, 0, 0.3487], ["Pt", "4i", 0, 0, 0.2535], ["Pt", "4j", 0.5, 0, 0.0968], ["Sn", "4i", 0, 0, 0.4466], ["Sn", "4j", 0.5, 0, 0.1965]], "relaxed_in": "r²SCAN", "starting_structure": "a guess, made by putting other elements into a known structure and scaling its cell"}, "values": {"sites": {"Sn1": {"isomer_shift_mm_per_s": 1.72, "quadrupole_splitting_mm_per_s": 0.96, "Vzz_1e21_V_per_m2": -10.6, "asymmetry": 0.76, "Vzz_axis": "along b"}, "Sn2": {"isomer_shift_mm_per_s": 1.58, "quadrupole_splitting_mm_per_s": 0.21, "Vzz_1e21_V_per_m2": -2.58, "asymmetry": 0.09, "Vzz_axis": "along c (towards a neighbouring Pt)"}}, "mean_isomer_shift_mm_per_s": 1.65}, "ground_state": {"method": "r²SCAN", "program": "dft", "energy_above_hull_meV_per_atom": 89, "magnetic_order": "none"}, "notes_on_the_results": {"notes": ["At Sn2, a coarser mesh of k-points changes the quadrupole splitting by 0.01 mm/s.", "By Löwdin's projections, Sn1's valence shell holds 1.36 s and 3.04 p electrons, of which the p orbital along the axis of Vzz holds 1.07 electrons, and the two across it 0.99 each on average; Sn2's valence shell holds 1.38 s and 2.90 p electrons, of which the p orbital along the axis of Vzz holds 0.97 electrons, and the two across it 0.97 each on average. These counts move charge from anions to cations, so they compare only between sites with like neighbours, and to about 0.03 electron. In our tests an imbalance of under 0.2 electron followed the gradient poorly. In a few test crystals an s electron was worth about +3.6 mm/s of shift, and a p electron −0.4.", "The remaining notes are on the crystal's structure and ground state.", "Another structure of this formula, one from Alexandria in space group Immm too but with its atoms arranged differently, lies 36 meV per atom below the crystal."]}, "run_times": {"this_property": ["r²SCAN single point with electric field gradients, 2 runs (11 atoms): 11 s (675 k-points) and 18 s (432 k-points) on 16 vCPUs.", "r²SCAN single point (11 atoms, 432 k-points): 23 s on 16 vCPUs (Intel Xeon).", "Together these used 14 vCPU-minutes."]}}